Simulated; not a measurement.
{"formula": "In3Ga7Sn2", "space_group": "P2/m", "property": "relaxed structure and formation energy", "method": {"name": "r²SCAN", "program": "dft", "known_error": "On alloys and other crystals with few anions or none in our tests, it missed measured formation enthalpies by 0.05 eV per atom and volumes by 1.5% on average. Its competing phases and elements may have used any of our builds. Put on one zero, their energies agreed within 0.13 meV per atom in nine of ten, but about one magnetic run in fifty ended in another state."}, "notes": ["A learned potential took the relaxation's first steps, and DFT finished it. No distortion of lower symmetry was looked for, except any that an order of spins or orbitals brings, so the crystal may be unstable against one.", "The values with spin–orbit coupling rest on a further run, with no atom moved. All the others leave it out.", "The hull is built from a list of measured and predicted phases of these elements, in the same method. Most of those were relaxed by a learned potential and then loosely by DFT, which in a few left the potential's cell as it was.", "The states at the Fermi level are averaged over about 0.1 eV.", "A label such as In1 counts that element's sites, in the structure's order.", "The formation energy is relative to tetragonal In, α-Ga and grey Sn.", "Our list of phases has no other structure of this formula, so none was compared.", "r²SCAN puts grey tin, the reference for Sn, about 0.1 eV per atom too far below white tin, the metal (against the real difference in Mehl et al., arXiv:2010.07168). So a metal's formation energy can be about 0.1 eV too high for each Sn atom, as our fit to measured intermetallics also finds, with a wide scatter. That changes its energy above the hull only where elemental Sn is a competing phase."], "caution": "Some of these results are doubtful; see the notes after them.", "values": {"formation_energy_eV_per_atom": 0.141, "energy_above_hull_meV_per_atom": 141, "cohesive_energy_eV_per_atom": 2.66, "band_gap_eV": 0.0, "states_at_fermi_level_per_eV_per_atom": 0.43, "unenhanced_sommerfeld_coefficient_mJ_per_K2_per_mol_of_atoms": 1.0, "density_g_per_cm3": 6.49, "volume_Å3_per_atom": 22.81, "magnetic_order": "none", "formation_energy_with_spin_orbit_eV_per_atom": 0.142, "band_gap_with_spin_orbit_eV": 0.0, "states_at_fermi_level_with_spin_orbit_per_eV_per_atom": 0.42, "dimensions_of_bonding": 3, "is_polar": false, "nearest_neighbours_Å": {"Ga–Ga": 2.58, "In–Ga": 2.8, "Ga–Sn": 2.83}, "neighbours": {"In1": "10 Ga (2 at 2.80, 4 at 2.87 and 4 at 3.38 Å)", "In2": "6 Ga (2 at 2.90, 2 at 3.10 and 2 at 3.25 Å) and 2 Sn at 3.13 Å", "Ga1": "2 Ga at 2.63 Å and 4 In at 2.87 Å", "Ga2": "2 Ga at 2.58 and 2.70 Å, 6 In (2 at 2.90, 2 at 3.10 and 2 at 3.25 Å) and 1 Sn at 2.98 Å", "Ga3": "1 In at 2.80 Å, 2 Sn at 2.83 and 2.85 Å and 4 Ga (2 at 2.84 and 2 at 2.91 Å)", "Ga4": "5 Ga (1 at 2.63, 2 at 2.84 and 2 at 2.91 Å), 2 Sn at 2.95 Å and 2 In at 3.38 Å", "Sn": "5 Ga at 2.83 to 2.98 Å and 2 In at 3.13 Å"}, "shortest_distances_of_other_pairs_Å": {"In–In": 3.79}, "lowest_mixture_of_other_formulas": [{"formula": "Ga", "share_of_atoms": 0.583}, {"formula": "In", "share_of_atoms": 0.25}, {"formula": "Sn", "share_of_atoms": 0.167}], "energy_above_that_mixture_meV_per_atom": 141}, "structure": {"cell": {"a": 4.094, "b": 4.017, "c": 16.701, "beta": 94.94}, "sites": [["In", "1a", 0, 0, 0], ["In", "2n", 0.2388, 0.5, 0.6024], ["Ga", "1e", 0.5, 0.5, 0], ["Ga", "2m", 0.2424, 0, 0.4499], ["Ga", "2m", 0.1564, 0, 0.8401], ["Ga", "2n", 0.329, 0.5, 0.1485], ["Sn", "2m", 0.3884, 0, 0.2783]], "relaxed_in": "r²SCAN", "before_relaxation": {"source": "a calculated one from the Alexandria database", "space_group": "P2/m", "cell": {"a": 4.113, "b": 4.043, "c": 16.864, "beta": 96.31}, "sites": [["In", "1a", 0, 0, 0], ["In", "2n", 0.2965, 0.5, 0.618], ["Ga", "1e", 0.5, 0.5, 0], ["Ga", "2m", 0.2293, 0, 0.453], ["Ga", "2m", 0.3985, 0, 0.8537], ["Ga", "2n", 0.1066, 0.5, 0.1465], ["Sn", "2m", 0.1619, 0, 0.2803]]}}, "notes_on_the_results": {"notes": ["The crystal's relaxation moved far from the starting structure.", "No moments survive from a start with parallel spins."]}, "run_times": {"relaxation_and_ground_state": ["The learned potential PET-MAD, first guess at the structure, which DFT may not use (12 atoms): 9 s on 4 vCPUs (Intel Xeon).", "r²SCAN single point, 2 runs (12 atoms): 15 s (140 k-points, light settings) and 16 s (40 k-points, spin-polarised) on 4 vCPUs (AMD EPYC).", "r²SCAN single point, 2 runs (12 atoms): 9 s (336 k-points) and 9 s (140 k-points, spin-polarised, light settings) on 16 vCPUs (AMD EPYC).", "r²SCAN relaxation, 2 runs (12 atoms): 22 s (336 k-points, 6 steps) and 39 s (160 k-points, 16 steps) on 16 vCPUs (AMD EPYC).", "r²SCAN single point with band energies (12 atoms, 160 k-points, bands at 256 k-points): 16 s on 16 vCPUs (AMD EPYC).", "r²SCAN single point with density of states (12 atoms, 98 k-points, 784-point k-mesh for the density of states): 15 s on 16 vCPUs (AMD EPYC).", "r²SCAN+SOC single point with density of states (12 atoms, 98 k-points, 784-point k-mesh for the density of states): 49 s on 16 vCPUs (AMD EPYC).", "Together these used 45 vCPU-minutes."]}}